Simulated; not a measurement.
{"formula": "KNBr", "space_group": "C2/m", "property": "band gap", "method": {"name": "HSE06, without phonons or spin–orbit coupling, but for the values that name the coupling", "program": "dft"}, "notes": ["HSE06's band edges were sought on its k-mesh, at points where the ground state's bands lie at or near their edges, and where its own levels pointed to a narrower gap. So a place that symmetry doesn't fix is usually taken from those bands, and is only rough.", "The change that spin–orbit coupling makes to the gap is from HSE06 made self-consistent with it.", "Coordinates of k are in the reciprocal axes of the conventional cell."], "structure": {"cell": {"a": 9.584, "b": 5.893, "c": 6.536, "beta": 91.12}, "sites": [["K", "4i", 0.1741, 0, 0.251], ["N", "4i", 0.4531, 0, 0.4508], ["Br", "4i", 0.1685, 0, 0.7573]], "relaxed_in": "r²SCAN+rVV10", "starting_structure": "a calculated one from the Open Quantum Materials Database"}, "values": {"band_gap_eV": 5.36, "gap_type": "indirect", "valence_top_at": "Γ", "conduction_bottom_at": "near k = (0, 0.65, 0)", "least_direct_gap_eV": 5.46, "least_direct_gap_at": "near k = (0, 0.65, 0)", "band_gap_with_spin_orbit_eV": 5.25, "least_direct_gap_with_spin_orbit_eV": 5.37}, "ground_state": {"method": "r²SCAN+rVV10", "program": "dft", "energy_above_hull_meV_per_atom": 53, "band_gap_eV": 4.24, "magnetic_order": "none"}, "notes_on_the_results": {"on_the_method": {"known_error": "In our tests on ten ionic halides to which it gave 4 to 6 eV, HSE06 was 1.1 to 2.6 eV narrower than the measured band gap."}}, "run_times": {"this_property": ["HSE06 single point with band energies (6 atoms, 36 k-points, bands at 4 k-points): 9 s on 16 vCPUs (Intel Xeon).", "r²SCAN+SOC single point with band energies (6 atoms, 36 k-points, with a search for the band edges over many further k-points): 5 s on 16 vCPUs (Intel Xeon).", "HSE06+SOC single point with band energies (6 atoms, 36 k-points, bands at 1 k-point): 35 s on 16 vCPUs (Intel Xeon).", "r²SCAN single point, 2 runs (6 atoms): 5 s (48 k-points) and 13 s (240 k-points) on 4 vCPUs (Intel Xeon).", "r²SCAN single point with band energies, 3 runs (6 atoms, 48 k-points): from 8 s (bands at 29 k-points) to 14 s (bands at 107 k-points) on 4 vCPUs (Intel Xeon), summing to 31 s.", "Together these used 16 vCPU-minutes."]}}